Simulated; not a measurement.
{"series": "added HX (5.9 per nm², or 3/8 for each (1×1) cell of the unreconstructed face), on diamond(100)-(2×1), with one H on each dimer atom", "what_changes": "the halogen X", "about": "These values are gathered from the members' own records, and the series may have further members that aren't given here. A pair of members is compared in the methods that have both. The methods disagree on it if two put it in opposite orders, each by more than any stated margin, and it's otherwise too close to tell if one is within that margin. Signs are counted likewise. A percentage is null where the mean size is within the margin. Agreement between methods doesn't show that they're right.", "quantities": [{"quantity": "the mean energy of HX(g) → HX(surface, split or whole), in eV", "methods_and_checks": ["r²SCAN+rVV10, on the lowest structures that a search on learned potentials and DFT's relaxations found. A mean or a change counts from the starting surface. RPBE, rev-vdW-DF2 and HSE06 are single points on the r²SCAN+rVV10 structures and lattice, and of those only rev-vdW-DF2 has dispersion. The cell keeps the untreated lattice, so a modified layer can be strained. Energies have no zero-point, thermal or spin–orbit terms, and none is a barrier. Against measurements, r²SCAN+rVV10 overbound atoms on metals by a mean 12% of their bonds (28% for halogens), where RPBE erred by 5%, and its shifts of levels were off by 38%. Both missed our marks. No binding energy was checked on a semiconductor."], "members": [{"member": "F", "note": "Back bonds broken in the cell: 1. Added atoms that lie beneath a neighbour, other than H on N, O or a halogen: 0. Still whole: 5 of the 6 HF. A whole HF that only dispersion holds didn't count, and might be lower.", "r²SCAN+rVV10": -0.2, "RPBE": 0.13, "rev-vdW-DF2": -0.13, "HSE06": -0.03}, {"member": "Cl", "note": "Back bonds broken in the cell: 1. Added atoms that lie beneath a neighbour, other than H on N, O or a halogen: 0. Still whole: 5 of the 6 HCl. A whole HCl that only dispersion holds didn't count, and might be lower.", "r²SCAN+rVV10": -0.08, "RPBE": 0.3, "rev-vdW-DF2": -0.04, "HSE06": 0.14}], "agreement": {"margin": 0.03, "all methods": {"on_each_member's_sign": {"agree": 0, "disagree": 2}, "on_each_pair's_order": {"agree": 1, "disagree": 0}}, "RPBE against r²SCAN+rVV10": {"on_each_member's_sign": {"agree": 0, "disagree": 2}, "on_each_pair's_order": {"agree": 1, "disagree": 0}, "mean_difference": 0.355, "mean_absolute_difference_as_percent_of_the_mean_size": 253.6, "mean_absolute_difference_in_changes_between_members_as_percent_of_their_mean_size": 41.7}, "rev-vdW-DF2 against r²SCAN+rVV10": {"on_each_member's_sign": {"agree": 2, "disagree": 0}, "on_each_pair's_order": {"agree": 1, "disagree": 0}, "mean_difference": 0.055, "mean_absolute_difference_as_percent_of_the_mean_size": 39.3, "mean_absolute_difference_in_changes_between_members_as_percent_of_their_mean_size": 25.0}, "HSE06 against r²SCAN+rVV10": {"on_each_member's_sign": {"agree": 0, "disagree": 1, "too_close_to_tell": 1}, "on_each_pair's_order": {"agree": 1, "disagree": 0}, "mean_difference": 0.195, "mean_absolute_difference_as_percent_of_the_mean_size": 139.3, "mean_absolute_difference_in_changes_between_members_as_percent_of_their_mean_size": 41.7}}}, {"quantity": "the rise of the vacuum level over the slab's inside, in eV", "methods_and_checks": ["r²SCAN+rVV10, on the lowest structures that a search on learned potentials and DFT's relaxations found. A mean or a change counts from the starting surface. RPBE, rev-vdW-DF2 and HSE06 are single points on the r²SCAN+rVV10 structures and lattice, and of those only rev-vdW-DF2 has dispersion. The cell keeps the untreated lattice, so a modified layer can be strained. Energies have no zero-point, thermal or spin–orbit terms, and none is a barrier. Against measurements, r²SCAN+rVV10 overbound atoms on metals by a mean 12% of their bonds (28% for halogens), where RPBE erred by 5%, and its shifts of levels were off by 38%. Both missed our marks. No binding energy was checked on a semiconductor. A rebuilt layer's shift of levels depends on the structure that its search ended in, which all the methods share. In 76 such layers a second search moved it by a mean 22% (0.24 eV) in r²SCAN+rVV10, and by up to 2 eV, with a change of sign. It moved 78 plain overlayers' shifts by a mean 4%, and seven of those by 0.05 to 0.5 eV."], "members": [{"member": "F", "r²SCAN+rVV10": 0.73, "RPBE": 0.72, "rev-vdW-DF2": 0.7, "HSE06": 0.76}, {"member": "Cl", "r²SCAN+rVV10": 0.78, "RPBE": 0.77, "rev-vdW-DF2": 0.73, "HSE06": 0.79}], "agreement": {"margin": 0.03, "all methods": {"on_each_member's_sign": {"agree": 2, "disagree": 0}, "on_each_pair's_order": {"agree": 0, "disagree": 0, "too_close_to_tell": 1}}, "RPBE against r²SCAN+rVV10": {"on_each_member's_sign": {"agree": 2, "disagree": 0}, "on_each_pair's_order": {"agree": 1, "disagree": 0}, "mean_difference": -0.01, "mean_absolute_difference_as_percent_of_the_mean_size": 1.3, "mean_absolute_difference_in_changes_between_members_as_percent_of_their_mean_size": 0.0}, "rev-vdW-DF2 against r²SCAN+rVV10": {"on_each_member's_sign": {"agree": 2, "disagree": 0}, "on_each_pair's_order": {"agree": 0, "disagree": 0, "too_close_to_tell": 1}, "mean_difference": -0.04, "mean_absolute_difference_as_percent_of_the_mean_size": 5.3, "mean_absolute_difference_in_changes_between_members_as_percent_of_their_mean_size": 40.0}, "HSE06 against r²SCAN+rVV10": {"on_each_member's_sign": {"agree": 2, "disagree": 0}, "on_each_pair's_order": {"agree": 0, "disagree": 0, "too_close_to_tell": 1}, "mean_difference": 0.02, "mean_absolute_difference_as_percent_of_the_mean_size": 2.6, "mean_absolute_difference_in_changes_between_members_as_percent_of_their_mean_size": 40.0}}}, {"quantity": "the energy to take off CH₂(g), in eV", "methods_and_checks": ["r²SCAN+rVV10. Each value is one local removal from the lowest structure that a search found, with ligands from within 5 Å. What stays behind was only relaxed, so a value is an upper bound, and can jump by several eV between members with the atom that was within reach and how well its hole heals. All the methods share those structures, so their agreement doesn't make such a jump a trend in etching. None has been checked against a measurement. RPBE, rev-vdW-DF2 and HSE06 are single points on the r²SCAN+rVV10 structures and lattice, and of those only rev-vdW-DF2 has dispersion. The cell keeps the untreated lattice, so a modified layer can be strained. Energies have no zero-point, thermal or spin–orbit terms, and none is a barrier."], "members": [{"member": "F", "note": "Bonds cut: 2 C–C. It had 2 of its 2 ligands already.", "r²SCAN+rVV10": 5.98, "RPBE": 5.05, "rev-vdW-DF2": 6.0, "HSE06": 6.18}, {"member": "Cl", "note": "Bonds cut: 2 C–C. It had 2 of its 2 ligands already.", "r²SCAN+rVV10": 5.9, "RPBE": 5.06, "rev-vdW-DF2": 5.95, "HSE06": 6.16}], "agreement": {"margin": 0.03, "all methods": {"on_each_member's_sign": {"agree": 2, "disagree": 0}, "on_each_pair's_order": {"agree": 0, "disagree": 0, "too_close_to_tell": 1}}, "RPBE against r²SCAN+rVV10": {"on_each_member's_sign": {"agree": 2, "disagree": 0}, "on_each_pair's_order": {"agree": 0, "disagree": 0, "too_close_to_tell": 1}, "mean_difference": -0.885, "mean_absolute_difference_as_percent_of_the_mean_size": 14.9, "mean_absolute_difference_in_changes_between_members_as_percent_of_their_mean_size": 112.5}, "rev-vdW-DF2 against r²SCAN+rVV10": {"on_each_member's_sign": {"agree": 2, "disagree": 0}, "on_each_pair's_order": {"agree": 1, "disagree": 0}, "mean_difference": 0.035, "mean_absolute_difference_as_percent_of_the_mean_size": 0.6, "mean_absolute_difference_in_changes_between_members_as_percent_of_their_mean_size": 37.5}, "HSE06 against r²SCAN+rVV10": {"on_each_member's_sign": {"agree": 2, "disagree": 0}, "on_each_pair's_order": {"agree": 0, "disagree": 0, "too_close_to_tell": 1}, "mean_difference": 0.23, "mean_absolute_difference_as_percent_of_the_mean_size": 3.9, "mean_absolute_difference_in_changes_between_members_as_percent_of_their_mean_size": 75.0}}}]}